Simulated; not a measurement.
{"formula": "C14H32Cl8Fe2N4O6", "space_group": "P-1", "property": "orbital make-up of the electronic states", "method": {"name": "r²SCAN+rVV10, with Löwdin's projections of the states", "program": "our DFT code", "known_error": "In our tests on 61 crystals, our DFT code and VASP agreed within 0.05 eV on a centre and 1 point on a share nine times in ten, but another choice of orbitals often changes a share by 10 to 60% of itself, and typically moves a centre by 0.1 eV, or by 0.3 for an early metal's d and 0.7 for a metal's p."}, "notes": ["Our DFT code projects the states on free atoms' orbitals, made orthogonal by Löwdin's method, and our own script averages over energy, so counts and shares are approximate.", "A shell's centre is the mean energy of the middle 80% of its filled states, over all its element's atoms, and its marks are the means around their 10% and 90% points. Its count includes its share of the bonds, so a formally empty shell has one too.", "Energies are from the valence-band top, and states are counted down to −12 eV. A shell may have gaps between its marks, so its centre is a mean and needn't be a level. Weight in a distant band can pull a mark far out, and the centre too.", "The shares of the highest filled and the lowest empty state are means over any states that are degenerate with them. Those within 0.3 eV can differ, since a flatter band nearby can outweigh that state.", "The rest of the states lies in shells that aren't named, such as most elements' outer s, or in no orbital, as between the atoms. Most metals' empty p shells aren't projected on, so their neighbours' counts and shares take in part of that weight.", "The remaining notes are on the crystal's structure and ground state.", "Without a U, the gap in r²SCAN+rVV10 of a compound with moments on an open d shell can be several times too narrow.", "r²SCAN+rVV10 can choose the wrong magnetic order, or give one to a crystal that really has none."], "caution": "Some of these results are doubtful; see the notes after them.", "values": {"filled_shells": {"N 2p": {"electrons_per_atom": 3.3, "centre_eV": -7.51, "lower_mark_eV": -11.8, "upper_mark_eV": -3.5}, "H 1s": {"electrons_per_atom": 0.6, "centre_eV": -5.89, "lower_mark_eV": -10.2, "upper_mark_eV": -3.1}, "Fe 3d": {"electrons_per_atom": 5.8, "centre_eV": -4.06, "lower_mark_eV": -5.1, "upper_mark_eV": -1.2}, "C 2p": {"electrons_per_atom": 2.8, "centre_eV": -5.52, "lower_mark_eV": -9.2, "upper_mark_eV": -3.0}, "O 2p": {"electrons_per_atom": 4.8, "centre_eV": -4.25, "lower_mark_eV": -8.0, "upper_mark_eV": -1.5}, "Cl 3p": {"electrons_per_atom": 5.6, "centre_eV": -1.45, "lower_mark_eV": -3.2, "upper_mark_eV": -0.5}}, "shares_within_0.3_eV_of_the_valence_band_top_percent": {"Cl 3p": 70, "Fe 3d": 19, "O 2p": 8, "C 2p": 1, "the rest": 2}, "shares_within_0.3_eV_of_the_conduction_band_bottom_percent": {"Fe 3d": 86, "Cl 3p": 10, "O 2p": 2, "C 2p": 1, "the rest": 1}, "shares_of_the_highest_filled_state_percent": {"Cl 3p": 70, "Fe 3d": 19, "O 2p": 9, "C 2p": 1, "the rest": 2}, "shares_of_the_lowest_empty_state_percent": {"Fe 3d": 86, "Cl 3p": 9, "O 2p": 2, "the rest": 1}}, "structure": {"cell": {"a": 7.321, "b": 8.849, "c": 10.93, "alpha": 78.7, "beta": 76.2, "gamma": 88.97}, "sites": [["N", "2i", 0.0934, 0.2463, 0.3609], ["N", "2i", 0.1925, 0.2131, 0.1344], ["H", "2i", -0.0144, 0.2306, 0.6756], ["H", "2i", -0.0258, 0.4491, 0.2852], ["H", "2i", -0.0078, 0.031, 0.1726], ["H", "2i", 0.0465, 0.255, 0.4581], ["H", "2i", 0.1171, 0.4402, 0.0704], ["H", "2i", 0.0957, 0.7803, 0.8604], ["H", "2i", 0.0517, 0.9643, 0.6088], ["H", "2i", 0.1889, 0.7273, 0.3796], ["H", "2i", 0.189, 0.7983, 0.6375], ["H", "2i", 0.2055, 0.4735, 0.3055], ["H", "2i", 0.2615, 0.0619, 0.4163], ["H", "2i", 0.2367, 0.2009, 0.0401], ["H", "2i", 0.3447, 0.4216, 0.1019], ["H", "2i", 0.3073, 0.0066, 0.2096], ["H", "2i", 0.3818, 0.243, 0.3552], ["H", "2i", 0.4669, 0.1677, 0.1559], ["Fe", "2i", 0.3658, 0.3169, 0.7435], ["C", "2i", 0.0037, 0.8522, 0.8101], ["C", "2i", 0.053, 0.8495, 0.6663], ["C", "2i", 0.1138, 0.4016, 0.2743], ["C", "2i", 0.1981, 0.3818, 0.1362], ["C", "2i", 0.2763, 0.1661, 0.3427], ["C", "2i", 0.3246, 0.1288, 0.2081], ["C", "2i", 0.3989, 0.5102, 0.4923], ["O", "2i", 0.0768, 0.7897, 0.3891], ["O", "2i", 0.2704, 0.4368, 0.5784], ["O", "2i", 0.3804, 0.6003, 0.3918], ["Cl", "2i", 0.0599, 0.2526, 0.8636], ["Cl", "2i", 0.3465, 0.5669, 0.7989], ["Cl", "2i", 0.3891, 0.1007, 0.6492], ["Cl", "2i", 0.4628, 0.7732, 0.1091]], "relaxed_in": "r²SCAN+rVV10", "starting_structure": "a measured one from the Crystallography Open Database"}, "ground_state": {"method": "r²SCAN+rVV10", "program": "our DFT code", "energy_above_hull_meV_per_atom": 143, "magnetic_order": "antiferromagnetic"}, "notes_on_the_results": {"notes": ["What a shell has below the lowest energy that is counted, as in the 2s bands of N, O and F, is left out, so its count can be short. That limit may run through a band here, so the marks and centres of N 2p and H 1s may depend on it.", "The remaining notes are on the crystal's structure and ground state.", "Its volume ends 5% smaller than in the measured structure from which it began. The calculation leaves out thermal and zero-point expansion."]}, "run_times": {"this_property": ["Our DFT code, r²SCAN+rVV10 single point with density of states (132 atoms, 3×3×3 k-mesh, 168-point k-mesh for the density of states, spin-polarised): 14 min on 16 vCPUs (AMD EPYC)."]}}